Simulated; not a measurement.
{"formula": "Zn3InGaO6", "space_group": "R3m", "property": "point defect", "of": {"defect": "Li on Zn's site", "site": ["Zn", "3a", 0, 0, 0.1243]}, "method": {"name": "DD-RSH-CAM supercell at one k-point, with the atoms held where r²SCAN left them after a search in PBEsol, and corrected for its size", "program": "VASP 6.6.1, with our DFT code for the band gap and the permittivities, and pydefect 0.10.1 for the correction", "known_error": "Four deep acceptors' levels were 0.4 to 1.2 eV deeper than measured."}, "notes": ["VASP then ran DD-RSH-CAM on four of the defect's structures and on the perfect cell, with the atoms held. Those are the states that were stable in r²SCAN or might become so, and the hybrid hasn't tested any other charge. The valence-band top is the perfect cell's highest level, moved by r²SCAN's step from its k-point to the true top, and the gap of 4.2 eV is DD-RSH-CAM's by our DFT code. DD-RSH-CAM's share of exact exchange falls from 100% at short range to 24% at long range, which is the inverse of the crystal's electronic permittivity, and is half way between at 0.3 Å.", "This Li has no valence electron left to give once the defect's charge is −1, so at +1 the further holes are on the host's atoms. Only the nearest neighbours are listed, so longer bonds may be left out.", "In our tests on nine oxides of Zn, Cd or main-group metals, DD-RSH-CAM's gap was always wider than the measured one, by 0.7 eV on average. So this gap may be too wide, and levels may lie nearer one edge or both than is given.", "The remaining notes are on the crystal's structure and ground state.", "The gap of an oxide of Zn, Cd, In or tetravalent Sn in r²SCAN is often half the real one."], "caution": "Some of these results are doubtful; see the notes after them.", "structure": {"cell": {"a": 3.288, "c": 41.393}, "sites": [["Zn", "3a", 0, 0, 0], ["Zn", "3a", 0, 0, 0.1243], ["Zn", "3a", 0, 0, 0.5197], ["In", "3a", 0, 0, 0.2599], ["Ga", "3a", 0, 0, 0.3955], ["O", "3a", 0, 0, 0.0624], ["O", "3a", 0, 0, 0.1719], ["O", "3a", 0, 0, 0.3481], ["O", "3a", 0, 0, 0.4431], ["O", "3a", 0, 0, 0.5671], ["O", "3a", 0, 0, 0.9528]], "relaxed_in": "r²SCAN", "starting_structure": "a calculated one from the Materials Project"}, "values": {"host_band_gap_eV": 4.21, "stable_charges": [1, 0, -1], "transition_levels": [{"charges": "+1/0", "above_valence_band_eV": 1.22, "below_conduction_band_eV": 2.98}, {"charges": "0/-1", "above_valence_band_eV": 1.81, "below_conduction_band_eV": 2.39}]}, "ground_state": {"method": "r²SCAN", "program": "our DFT code", "energy_above_hull_meV_per_atom": 14, "magnetic_order": "none"}, "notes_on_the_results": {"notes": ["Charges from +1 to −1 were calculated, in a supercell of 99 atoms whose images lie 9.9 Å apart. There, at one mean-value k-point, away from Γ, VASP relaxed eleven defect structures with PBEsol, and then, with r²SCAN, the best at each charge that the defect held. A relaxation stops, often at its first step in the second functional, once it is predicted to gain under 4 meV more in the first or 8 meV in the second, and that gain is counted. One that runs out of steps may have up to 50 meV left. The size correction (after Kumagai and Oba) uses a static permittivity of 9.6 to 11.5 by axis. Of three sites it is on the one that is lowest at a charge of −1, by 0.03 and 0.20 eV in PBEsol. Its other charges were started only there, and on another site its levels may differ.", "As the Fermi level rises through the gap, the defect's charge goes from +1 to 0, then −1. (+1/0) lies 1.22 eV above the valence-band top and 2.98 eV below the conduction-band bottom. (0/−1) lies 1.81 eV above the valence-band top and 2.39 eV below the conduction-band bottom.", "Counting from the valence-band top, the study from r²SCAN's energies, in HSE06's gap of 2.8 eV, has (+1/0) unsettled at 0.05 eV; (0/−1) at 0.65 eV. That puts (0/−1) 2.15 eV below HSE06's conduction-band bottom. That study's energy at a charge of 0 isn't plain r²SCAN's, whose self-interaction tends to spread a carrier. The trapped hole's energy is taken from its orbital, as calculated in the same structure without that carrier.", "At a charge of −1, it has 4 O at 1.97 to 2.00 Å, where Zn had 4 O at 1.99 Å. At a charge of 0, with one unpaired electron and 87% of the atoms' spin on one O, it has 4 O at 1.93 to 2.22 Å, where Zn had 4 O at 1.99 Å (of which 1 O is now 2.49 Å away), and lies 0.3 Å off the site. At a charge of +1, it has 5 O at 1.88 to 2.17 Å, where Zn had 4 O at 1.99 Å, and lies 0.4 Å off the site, and 2 O atoms have moved 0.8 Å off their sites, and two O have formed a bond of 1.56 Å.", "At a charge of +1, DD-RSH-CAM leaves a force of 1.6 eV/Å, net of any in the perfect cell, on an atom, so that state might gain up to some tenths of an eV by relaxing. With self-interaction taken out, the study in r²SCAN traps a hole 0.65 eV from the valence-band top, at a charge of 0. Methods can differ by half an eV or more on such a carrier, even on one structure."]}, "run_times": {"this_property": ["Our DFT code, r²SCAN DFPT permittivity and Born charges with their ground state (11 atoms, 128 k-points, further k-points of its own for the field's response): 85 s on 4 vCPUs (AMD EPYC 9R45).", "Our DFT code, RPA@r²SCAN dielectric matrix at one q-point with its ground state (11 atoms, 16 k-points, 1,160 empty bands, 150 eV screening cutoff): 30 s on 16 vCPUs (AMD EPYC).", "Our DFT code, DD-RSH-CAM single point (11 atoms, 100 k-points): 48 s on 16 vCPUs (AMD EPYC).", "Our DFT code, DD-RSH-CAM's screened stand-in single point with band energies (11 atoms, 100 k-points, bands at 1 k-point): 71 s on 16 vCPUs (AMD EPYC).", "Our DFT code, r²SCAN single point (11 atoms, 100 k-points): 7 s on 4 vCPUs (Intel Xeon Platinum 8488C).", "Our DFT code, HSE06 single point with band energies (11 atoms, 100 k-points, bands at 1 k-point): 48 s on 16 vCPUs (AMD EPYC).", "Our DFT code, r²SCAN single point with band energies (11 atoms, 169 k-points, bands at 4 k-points): 10 s on 4 vCPUs (AMD EPYC).", "Our DFT code, r²SCAN DFPT Γ-point phonons, permittivity and Born charges with their ground state (11 atoms, 128 k-points, further k-points of its own for the field's response): 62 s on 16 vCPUs (AMD EPYC).", "pydefect, finite-size charge corrections, 18 runs: 2 to 6 s each on 4 vCPUs, summing to 48 s.", "Its runs, timed or not, include those on the perfect crystal, and the semilocal search for the defect's structures."]}}